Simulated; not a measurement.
{"formula": "Y4IrSn3", "space_group": "Pmm2", "property": "Mössbauer parameters", "of": {"nucleus": "119Sn"}, "method": {"name": "r²SCAN", "program": "dft", "known_error": "In our tests its isomer shifts missed 27 measured ones by 0.12 mm/s on average, and its splittings were typically a quarter off, and too large for tin(II)."}, "notes": ["The parameters are for atoms at rest. Velocities are for the γ ray of 23.87 keV. The splitting has the sign of eQVzz, for the excited level's tabulated quadrupole moment Q of −132 mb (Stone, IAEA, INDC(NDS)-0833, 2021). A site's number counts its element's sites in the structure's order.", "The isomer shift is against CaSnO₃ or SnO₂, from the density at the nucleus by a straight line that is fitted to the measured shifts of 27 sites. How well it ranks similar crystals hasn't been tested.", "Spin–orbit coupling is left out, which can move the gradients at and beside Ir and Sn. In our tests it moved some heavy elements' by next to nothing, and Bi's in Bi₂Se₃ by over half."], "structure": {"cell": {"a": 4.352, "b": 4.297, "c": 11.166}, "sites": [["Y", "1a", 0, 0, 0], ["Y", "1b", 0, 0.5, 0.4544], ["Y", "1c", 0.5, 0, 0.6963], ["Y", "1d", 0.5, 0.5, 0.2026], ["Ir", "1a", 0, 0, 0.2551], ["Sn", "1b", 0, 0.5, 0.742], ["Sn", "1c", 0.5, 0, 0.4165], ["Sn", "1d", 0.5, 0.5, 0.9237]], "relaxed_in": "r²SCAN", "starting_structure": "a guess, made by putting other elements into a known structure and scaling its cell"}, "values": {"sites": {"Sn1": {"isomer_shift_mm_per_s": 1.93, "quadrupole_splitting_mm_per_s": 1.4, "Vzz_1e21_V_per_m2": -16.2, "asymmetry": 0.51, "Vzz_axis": "along b"}, "Sn2": {"isomer_shift_mm_per_s": 1.75, "quadrupole_splitting_mm_per_s": 0.26, "Vzz_1e21_V_per_m2": -3.05, "asymmetry": 0.41, "Vzz_axis": "along b"}, "Sn3": {"isomer_shift_mm_per_s": 1.89, "quadrupole_splitting_mm_per_s": 1.19, "Vzz_1e21_V_per_m2": -14.3, "asymmetry": 0.02, "Vzz_axis": "along b"}}, "mean_isomer_shift_mm_per_s": 1.86}, "ground_state": {"method": "r²SCAN", "program": "dft", "energy_above_hull_meV_per_atom": 87, "magnetic_order": "none"}, "notes_on_the_results": {"notes": ["By Löwdin's projections, Sn1's valence shell holds 1.36 s and 3.05 p electrons, of which the p orbital along the axis of Vzz holds 1.16 electrons, and the two across it 0.94 each on average; Sn2's valence shell holds 1.34 s and 3.22 p electrons, of which the p orbital along the axis of Vzz holds 1.08 electrons, and the two across it 1.07 each on average; Sn3's valence shell holds 1.34 s and 3.09 p electrons, of which the p orbital along the axis of Vzz holds 1.17 electrons, and the two across it 0.96 each on average. These counts move charge from anions to cations, so they compare only between sites with like neighbours, and to about 0.03 electron. In our tests such counts followed large changes of a gradient, but not always those of about 10%. In a few test crystals an s electron was worth about +3.6 mm/s of shift, and a p electron −0.4."]}, "run_times": {"this_property": ["r²SCAN single point with electric field gradients, 2 runs (8 atoms): 19 s (880 k-points) and 28 s (1,980 k-points) on 16 vCPUs (AMD EPYC).", "r²SCAN single point (8 atoms, 432 k-points): 47 s on 4 vCPUs (AMD EPYC).", "Together these used 16 vCPU-minutes."]}}